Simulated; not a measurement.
{"molecule": "GeCl(NH2)", "what": "The cross section and rate for the ionisation of amidochlorogermanium by electrons, with its polarisability, in the gas", "formula": "H2ClGeN", "ligands": {"NH2": "amido"}, "about": "Each species is calculated as one molecule in vacuum, in its lowest form found. Molecules are chosen to fill series, and some have never been made.", "series": ["The ions of MCl(NH2), in the gas", "The ions of Ge(NH2)X, in the gas", "The ions of GeClX, in the gas", "The ions of GeClₙ(NH2), in the gas", "The ions of GeCl₂₋ₙ(NH2)ₙ, in the gas", "The ions of GeCl(NH2)ₙ, in the gas"], "method": {"structure": "The lowest form found of the neutral, a singlet, from starts that the learned potential OrbMol-v2 proposed. It was relaxed in ωB97X-D3(BJ), in PySCF.", "cross_section": "The binary-encounter-Bethe (BEB) model of Kim and Rudd (Phys. Rev. A 50, 3954), a formula with no fitted constant, on the binding and kinetic energies of Hartree–Fock orbitals from PySCF 2.15.1. Those are in def2-TZVP. The level with the largest share (94%) of the orbital that ωB97X-D3(BJ)'s ion lacks is moved to ωB97M-V's vertical ionisation energy, as is any that lies above that, and the others keep Hartree–Fock's energies, which are often too deep. The rates depend strongly on those levels, so they're rougher than the peak. It's the total over all the ions that a collision gives, but leaves out excitation followed by autoionisation. Orbitals of like energies are listed together. Atoms beyond Ne have that basis uncontracted, and SBKJC core potentials, after Huo and Kim (Chem. Phys. Lett. 319, 576). Ionisation from those cores is left out.", "on_G₀W₀'s_levels": "The same sum, on ωB97X-D3(BJ)'s orbitals in that basis, with their binding energies from PySCF's G₀W₀ (density-fitted, by analytic continuation), and with no level moved. Each estimates a band of the photoelectron spectrum, without spin–orbit coupling, though beyond about 20 eV a real band often breaks up into satellites. Levels that DFT puts deeper than 40 eV only keep DFT's energies, and are marked so. A level's make-up is Löwdin's, in the free atoms' orbitals.", "dipole_and_polarisability": "ωB97M-V without its VV10 term, in PySCF, with all electrons in x2c-TZVPPall and diffuse functions. The polarisability is the electronic part alone, from the dipole in small static fields."}, "checks_against_measurements": ["On 13 measured peak cross sections of main-group molecules (etchants, CO2 and halides of Si, Ga, Ge and Sn), BEB on Hartree–Fock's levels is off by a mean of 1.54 Å² (20.6%), and it misses the limits that were set beforehand (20% in values, 50% in their differences, and 85% of those with the right sign). Its mean signed error is -9.8%, and its largest is 3.71 Å². Its differences between related molecules are 38% off, and 10 of the 11 that are clearly not zero have the right sign. On those 13, BEB on G₀W₀'s levels is off by 22.7%, and misses the limits too. On 7 more (alcohols, oxides of nitrogen and C2H2), which are too few to judge, the two are off by 12.5% and 20.6%, or 16.1% and 19.5% with a rough value for SiMe4.", "The rates, and the cross sections away from the peak, aren't checked.", "On 240 measured photoelectron bands up to 20 eV, of 50 small closed-shell molecules with no metal (matched in order), G₀W₀ is off by a mean of 0.24 eV (1.6%) and at most 1.0 eV, which passes the limit of 3% that was set beforehand. On 58 measured first bands of closed shells, many with heavy atoms, G₀W₀ is off by a mean of 0.15 eV (1.3%) and at most 0.5 eV, which passes the limit of 3% that was set beforehand. Radicals' aren't checked.", "On 16 measured polarisabilities (of hydrides, halides, three metallocenes and OsO4), ωB97M-V is off by a mean of 0.31 Å³ (3.6%), which passes the limit of 6% that was set beforehand, as do its trends. It had no case like this one, so this counts as unchecked."], "vertical_ionisation_energy_eV": {"ωB97M-V": 9.96, "PBE0-D3(BJ)": 9.84, "r²SCAN-D4": 9.8, "B2GP-PLYP-D3(BJ)": 9.92, "CCSD(T)": 10.02}, "Hartree–Fock_orbitals_[binding_eV,kinetic_eV,electrons]": [[10.1, 19.5, 2, "moved to the ionisation energy"], [11.3, 34.7, 2], [12.2, 23.0, 2], [12.5, 23.9, 2], [14.1, 26.6, 2], [18.3, 34.9, 2], [18.9, 23.6, 2], [28.8, 15.8, 2], [31.1, 46.8, 2], [423.4, 601.9, 2]], "BEB_cross_section_Å²": {"10 eV": 0.00662, "12 eV": 0.421, "15 eV": 1.74, "20 eV": 3.9, "30 eV": 6.74, "50 eV": 8.85, "70 eV": 9.13, "100 eV": 8.68, "200 eV": 6.66, "500 eV": 3.8, "1000 eV": 2.27}, "its_peak": {"eV": 67, "Å²": 9.14}, "BEB_rate_coefficient_for_Maxwellian_electrons_m³_per_s": {"kT = 2 eV": {"value": 2.7e-16, "with_the_methods'_highest_and_lowest_ionisation_energies": [2.6e-16, 2.8e-16]}, "kT = 3 eV": {"value": 2.2e-15, "with_the_methods'_highest_and_lowest_ionisation_energies": [2.2e-15, 2.3e-15]}, "kT = 5 eV": {"value": 1.4e-14, "with_the_methods'_highest_and_lowest_ionisation_energies": [1.4e-14, 1.4e-14]}, "kT = 10 eV": {"value": 6.9e-14, "with_the_methods'_highest_and_lowest_ionisation_energies": [6.9e-14, 7e-14]}}, "on_G₀W₀'s_levels": {"G₀W₀_levels_[binding_eV,kinetic_eV,electrons,make-up]": [[10.0, 21.6, 2, "31% Cl 3p, 30% Ge 4s"], [10.5, 35.5, 2, "67% N 2p, 29% Cl 3p"], [11.5, 22.8, 2, "88% Cl 3p"], [11.8, 23.6, 2, "66% Cl 3p, 20% N 2p"], [13.3, 27.9, 2, "47% Cl 3p, 25% N 2p"], [17.2, 35.5, 2, "65% N 2p, 30% H 1s"], [17.5, 22.4, 2, "40% N 2p, 38% Ge 4s"], [24.2, 16.6, 2, "82% Cl 3s"], [27.0, 46.7, 2, "58% N 2s, 25% H 1s"], [392.2, 601.4, 2, "100% N 1s", "DFT's"]], "BEB_cross_section_Å²": {"12 eV": 0.566, "15 eV": 2.13, "20 eV": 4.5, "30 eV": 7.59, "50 eV": 9.79, "70 eV": 10.0, "100 eV": 9.49, "200 eV": 7.22, "500 eV": 4.1, "1000 eV": 2.45}, "its_peak": {"eV": 65, "Å²": 10.1}, "BEB_rate_coefficient_for_Maxwellian_electrons_m³_per_s": {"kT = 2 eV": 3.2e-16, "kT = 3 eV": 2.6e-15, "kT = 5 eV": 1.6e-14, "kT = 10 eV": 7.8e-14}, "agreement": "Its first level, at 10.02 eV, is 1% above ωB97M-V's vertical ionisation energy. Its peak is 10% above that on Hartree–Fock's levels, and its rate at kT = 3 eV is 19% above theirs."}, "in_ωB97M-V": {"dipole_moment_D": 2.87, "mean_polarisability_Å³": 8.42}, "atoms_in_ωB97X-D3(BJ)_Å": "Ge 0.000 0.000 0.000; Cl -1.257 -1.303 -1.254; N -1.269 0.319 1.247; H -2.202 -0.064 1.214; H -1.103 0.905 2.051", "run_times": ["ωB97X-D3(BJ) relaxations of a neutral species, with its vibrations, and its single points in four functionals and with spin–orbit coupling, and its ions at that structure, its Hartree–Fock orbitals and its dipole in small fields, in PySCF (5 atoms): 231 s on 4 vCPUs (AMD EPYC).", "ωB97X-D3(BJ) single points of a neutral and its cation, with the neutral's Hartree–Fock orbitals and G0W0 levels, in PySCF (5 atoms): 32 s on 4 vCPUs (Intel Xeon)."]}